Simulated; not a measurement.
{"formula": "Rh2AgSi", "space_group": "P4/mmm", "property": "relaxed structure and formation energy", "method": {"name": "r²SCAN", "program": "dft", "known_error": "On alloys and other crystals with few anions or none in our tests, it missed measured formation enthalpies by 0.05 eV per atom and volumes by 1.5% on average. Its competing phases and elements may have used any of our builds. Put on one zero, their energies agreed within 0.13 meV per atom in nine of ten, but about one magnetic run in fifty ended in another state."}, "notes": ["A learned potential took the relaxation's first steps, and DFT finished it. No distortion of lower symmetry was looked for, except any that an order of spins or orbitals brings, so the crystal may be unstable against one.", "The hull is built from a list of measured and predicted phases of these elements, in the same method. Most of those were relaxed by a learned potential and then loosely by DFT, which in a few left the potential's cell as it was.", "In our tests the cohesive energies of 22 transition metals missed by 0.4 eV per atom on average, and a compound carries its elements' errors in proportion.", "The states at the Fermi level are averaged over about 0.1 eV.", "The formation energy is relative to fcc Rh, fcc Ag and diamond Si.", "Our list of phases has no other structure of this formula, so none was compared."], "structure": {"cell": {"a": 2.868, "c": 6.839}, "sites": [["Rh", "2g", 0, 0, 0.2983], ["Ag", "1c", 0.5, 0.5, 0], ["Si", "1d", 0.5, 0.5, 0.5]], "relaxed_in": "r²SCAN", "before_relaxation": {"source": "a calculated one from the Alexandria database", "space_group": "P4/mmm", "cell": {"a": 2.895, "c": 6.905}, "sites": [["Rh", "2g", 0, 0, 0.2983], ["Ag", "1c", 0.5, 0.5, 0], ["Si", "1d", 0.5, 0.5, 0.5]]}}, "values": {"formation_energy_eV_per_atom": -0.481, "energy_above_hull_meV_per_atom": 80, "cohesive_energy_eV_per_atom": 5.09, "band_gap_eV": 0.0, "states_at_fermi_level_per_eV_per_atom": 0.46, "unenhanced_sommerfeld_coefficient_mJ_per_K2_per_mol_of_atoms": 1.08, "density_g_per_cm3": 10.09, "volume_Å3_per_atom": 14.06, "magnetic_order": "none", "dimensions_of_bonding": 3, "is_polar": false, "nearest_neighbours_Å": {"Rh–Si": 2.45, "Ag–Ag": 2.87}, "neighbours": {"Rh": "4 Si at 2.45 Å, 5 Rh (1 at 2.76 and 4 at 2.87 Å) and 4 Ag at 2.88 Å", "Ag": "4 Ag at 2.87 Å and 8 Rh at 2.88 Å [cuboctahedron]", "Si": "8 Rh at 2.45 Å and 4 Si at 2.87 Å"}, "shortest_distances_of_other_pairs_Å": {"Ag–Si": 3.42}, "lowest_mixture_of_other_formulas": [{"formula": "Rh2Si", "space_group": "Pnma", "share_of_atoms": 0.75, "formation_energy_eV_per_atom": -0.748, "structure_is_from": "the Materials Project"}, {"formula": "Ag", "share_of_atoms": 0.25}], "energy_above_that_mixture_meV_per_atom": 80}, "notes_on_the_results": {"notes": ["No lower state came from starting with parallel spins."]}, "run_times": {"relaxation_and_ground_state": ["The learned potential PET-MAD, first guess at the structure, which DFT may not use (4 atoms): 15 s on 4 vCPUs (AMD EPYC).", "r²SCAN single point, 4 runs (4 atoms): from 8 s (576 k-points, light settings) to 9 s (576 k-points, spin-polarised, light settings) on 4 vCPUs (Intel Xeon), summing to 35 s.", "r²SCAN relaxation (4 atoms, 648 k-points, 5 steps): 11 s on 4 vCPUs (Intel Xeon).", "r²SCAN relaxation (4 atoms, 3,584 k-points, 5 steps): 12 s on 16 vCPUs (Intel Xeon).", "r²SCAN single point with band energies (4 atoms, 768 k-points, bands at 337 k-points): 11 s on 4 vCPUs (Intel Xeon).", "Together these used 8.0 vCPU-minutes."]}}